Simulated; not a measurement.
{"formula": "Ti5Rh4Zn", "space_group": "P4/mmm", "property": "relaxed structure and formation energy", "method": {"name": "r²SCAN", "program": "dft", "known_error": "On alloys and other crystals with few anions or none in our tests, it missed measured formation enthalpies by 0.05 eV per atom and volumes by 1.5% on average. Its competing phases and elements may have used any of our builds. Put on one zero, their energies agreed within 0.13 meV per atom in nine of ten, but about one magnetic run in fifty ended in another state."}, "notes": ["A learned potential took the relaxation's first steps, and DFT finished it. No distortion of lower symmetry was looked for, except any that an order of spins or orbitals brings, so the crystal may be unstable against one.", "The hull is built from a list of measured and predicted phases of these elements, in the same method. Most of those were relaxed by a learned potential and then loosely by DFT, which in a few left the potential's cell as it was.", "In our tests the cohesive energies of 22 transition metals missed by 0.4 eV per atom on average, and a compound carries its elements' errors in proportion.", "The states at the Fermi level are averaged over about 0.1 eV.", "A label such as Ti1 counts that element's sites, in the structure's order.", "The formation energy is relative to ω-Ti (lower in r²SCAN than its usual form), fcc Rh and hcp Zn.", "Our list of phases has no other structure of this formula, so none was compared."], "caution": "Some of these results are doubtful; see the notes after them.", "values": {"formation_energy_eV_per_atom": -0.668, "energy_above_hull_meV_per_atom": 75, "cohesive_energy_eV_per_atom": 5.33, "band_gap_eV": 0.0, "states_at_fermi_level_per_eV_per_atom": 1.07, "unenhanced_sommerfeld_coefficient_mJ_per_K2_per_mol_of_atoms": 2.52, "density_g_per_cm3": 8.02, "volume_Å3_per_atom": 14.84, "magnetic_order": "none", "dimensions_of_bonding": 3, "is_polar": false, "nearest_neighbours_Å": {"Ti–Rh": 2.67, "Ti–Zn": 2.71}, "neighbours": {"Ti1": "8 Rh at 2.67 Å and 6 Ti (2 at 2.98 and 4 at 3.15 Å)", "Ti2": "8 Rh at 2.68 Å and 6 Ti (1 at 2.97, 1 at 2.98 and 4 at 3.15 Å)", "Ti3": "4 Rh at 2.67 Å, 4 Zn at 2.71 Å and 6 Ti (1 at 2.97, 1 at 3.08 and 4 at 3.15 Å)", "Rh1": "8 Ti (4 at 2.67 and 4 at 2.68 Å) and 6 Rh (1 at 2.96, 1 at 2.99 and 4 at 3.15 Å)", "Rh2": "8 Ti (4 at 2.67 and 4 at 2.68 Å), 5 Rh (1 at 2.99 and 4 at 3.15 Å) and 1 Zn at 3.02 Å", "Zn": "8 Ti at 2.71 Å, 2 Rh at 3.02 Å and 4 Zn at 3.15 Å"}, "lowest_mixture_of_other_formulas": [{"formula": "Ti2Rh", "space_group": "I4/mmm", "share_of_atoms": 0.6, "formation_energy_eV_per_atom": -0.667, "structure_is_from": "the Materials Project"}, {"formula": "TiRh2Zn", "space_group": "Fm-3m", "share_of_atoms": 0.4, "formation_energy_eV_per_atom": -0.856, "structure_is_from": "the Materials Project"}], "energy_above_that_mixture_meV_per_atom": 75}, "structure": {"cell": {"a": 3.146, "c": 14.988}, "sites": [["Ti", "1a", 0, 0, 0], ["Ti", "2g", 0, 0, 0.1989], ["Ti", "2g", 0, 0, 0.3972], ["Rh", "2h", 0.5, 0.5, 0.0989], ["Rh", "2h", 0.5, 0.5, 0.2985], ["Zn", "1d", 0.5, 0.5, 0.5]], "relaxed_in": "r²SCAN", "before_relaxation": {"source": "a calculated one from the Alexandria database", "space_group": "P4/mmm", "cell": {"a": 3.163, "c": 15.113}, "sites": [["Ti", "1a", 0, 0, 0], ["Ti", "2g", 0, 0, 0.1993], ["Ti", "2g", 0, 0, 0.3973], ["Rh", "2h", 0.5, 0.5, 0.0994], ["Rh", "2h", 0.5, 0.5, 0.2992], ["Zn", "1d", 0.5, 0.5, 0.5]]}}, "notes_on_the_results": {"notes": ["In a separate calculation of its elastic constants at 0 K, a strain lowered the structure's energy, so it came out mechanically unstable. These values are for it undistorted.", "No lower state came from starting with parallel or opposed spins."]}, "run_times": {"relaxation_and_ground_state": ["The learned potential PET-MAD, first guess at the structure, which DFT may not use (10 atoms): 16 s on 4 vCPUs (AMD EPYC).", "r²SCAN single point, 19 runs (10 atoms): from 8 s (256 k-points, light settings) to 36 s (256 k-points, spin-polarised, light settings) on 4 vCPUs, summing to 7.5 min.", "r²SCAN single point, 2 runs (20 atoms, 128 k-points, spin-polarised, light settings): 11 to 16 s each on 16 vCPUs (AMD EPYC).", "r²SCAN relaxation (10 atoms, 288 k-points, 6 steps): 13 s on 16 vCPUs (AMD EPYC).", "r²SCAN single point with band energies (10 atoms, 324 k-points, bands at 162 k-points): 10 s on 16 vCPUs (AMD EPYC).", "Together these used 45 vCPU-minutes."]}}